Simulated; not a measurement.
{"formula": "AgPb2IrO6", "space_group": "R3", "property": "orbital make-up of the electronic states", "method": {"name": "r²SCAN, with Löwdin's projections of the states", "program": "our DFT code", "known_error": "In our tests on 61 crystals, our DFT code and VASP agreed within 0.05 eV on a centre and 1 point on a share nine times in ten, but another choice of orbitals often changes a share by 10 to 60% of itself, and typically moves a centre by 0.1 eV, or by 0.3 for an early metal's d and 0.7 for a metal's p."}, "notes": ["Our DFT code projects the states on free atoms' orbitals, made orthogonal by Löwdin's method, and our own script averages over energy, so counts and shares are approximate.", "A shell's centre is the mean energy of the middle 80% of its filled states, over all its element's atoms, and its marks are the means around their 10% and 90% points. Its count includes its share of the bonds, so a formally empty shell has one too.", "What a shell has below the lowest energy that is counted, as in the 2s bands of N, O and F, is left out, so its count can be short.", "Energies are from the Fermi level, and states are counted down to −12 eV, or −17 for Pb 6s. A shell may have gaps between its marks, so its centre is a mean and needn't be a level. Weight in a distant band can pull a mark far out, and the centre too.", "Densities of states are of both spins, and are converged to about 5%, except beside narrow peaks and in dips. Those at the Fermi level are averaged over about 0.1 eV, so beside a steep edge they take in its tail.", "The rest of the states lies in shells that aren't named, such as most elements' outer s, or in no orbital, as between the atoms. Most metals' empty p shells aren't projected on, so their neighbours' counts and shares take in part of that weight.", "These states are calculated without spin–orbit coupling, which would split Ir 5d and Pb 6p.", "The remaining notes are on the crystal's structure and ground state.", "Without a U, r²SCAN can turn an insulating oxide or halide with moments into a metal.", "The magnetic orders were compared without spin–orbit coupling, which is strong on Ir, and can change which is lowest.", "r²SCAN can give a metal moments that are too large, or that the real one lacks, and can choose the wrong order."], "caution": "The crystal's structure or ground state is in some doubt; see the notes after the results.", "values": {"filled_shells": {"Ag 4d": {"electrons_per_atom": 9.8, "centre_eV": -2.59, "lower_mark_eV": -4.4, "upper_mark_eV": -1.2}, "Pb 6s": {"electrons_per_atom": 1.6, "centre_eV": -6.61, "lower_mark_eV": -8.8, "upper_mark_eV": -1.1}, "Pb 6p": {"electrons_per_atom": 0.9, "centre_eV": -4.34, "lower_mark_eV": -6.8, "upper_mark_eV": -1.4}, "Ir 5d": {"electrons_per_atom": 6.3, "centre_eV": -4.56, "lower_mark_eV": -7.2, "upper_mark_eV": -0.6}, "O 2p": {"electrons_per_atom": 4.9, "centre_eV": -3.87, "lower_mark_eV": -6.9, "upper_mark_eV": -1.3}}, "states_at_the_fermi_level_per_eV_per_atom": 0.22, "mean_states_per_eV_per_atom_in_ranges_from_the_fermi_level": {"−1.5 to 0 eV": 0.47, "−0.3 to 0 eV": 0.31, "0 to 0.3 eV": 0.33, "0 to 1.5 eV": 0.27}, "shares_at_the_fermi_level_percent": {"O 2p": 44, "Ir 5d": 37, "Ag 4d": 7, "Pb 6s": 5, "Pb 6p": 4, "the rest": 3}, "states_at_the_fermi_level_per_eV_per_atom_of_its_element": {"Ag 4d": 0.14, "Pb 6s": 0.055, "Pb 6p": 0.046, "Ir 5d": 0.79, "O 2p": 0.16}}, "structure": {"cell": {"a": 5.741, "c": 14.878}, "sites": [["Ag", "3a", 0, 0, 0], ["Pb", "3a", 0, 0, 0.2214], ["Pb", "3a", 0, 0, 0.7417], ["Ir", "3a", 0, 0, 0.526], ["O", "9b", 0.0077, 0.7359, 0.6074], ["O", "9b", 0.0753, 0.3574, 0.1238]], "relaxed_in": "r²SCAN", "starting_structure": "a calculated one from the Alexandria database"}, "ground_state": {"method": "r²SCAN", "program": "our DFT code", "energy_above_hull_meV_per_atom": 67, "magnetic_order": "antiferromagnetic"}, "notes_on_the_results": {"notes": ["Within 1.5 eV of the Fermi level the density of states, per eV and atom and averaged over about 0.1 eV, is highest (0.73) at −1.15 eV. Within 1.5 eV of the Fermi level it is lowest (0.003) at the upper end of that range.", "The remaining notes are on the crystal's structure and ground state.", "Against the structure on which the magnetic orders were first compared, the lowest one's relaxation strains the crystal by up to 1.3%.", "Spin–orbit coupling takes the ground state's density of states at the Fermi level from 0.22 to 0.44 per eV per atom.", "Spin–orbit coupling takes the ground state's largest spin moment from 0.57 to 0.32 μB."]}, "run_times": {"this_property": ["Our DFT code, r²SCAN single point with density of states (20 atoms, 7×7×7 k-mesh, 14×14×14 k-mesh for the density of states, spin-polarised): 10 min on 16 vCPUs (Intel Xeon)."]}}